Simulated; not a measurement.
{"title": "Al (adatom) + Ga (top layer) → Al (top layer) + Ga (adatom), on GaSb(110), with its path", "sort": "an adatom's exchange into the top layer", "process": "epitaxy on GaSb from the vapour, or its doping, pretreatment or contamination", "equation": "Al (adatom) + Ga (top layer) → Al (top layer) + Ga (adatom)", "surface": "GaSb(110): unreconstructed, and the face of cleavage rather than the usual one of growth. It is clean. Before the step it holds one adatom, in the lowest place that was found outside the top layer. The displaced atom ends wherever the lowest path that was found leaves it, which needn't be its own lowest place.", "series": [{"series": "an adatom's exchange into the top layer, as the crystal changes (dopant: Al; its sublattice: cation sites; face: (110); cover: none)", "what_changes": "the crystal", "here": "GaSb"}, {"series": "an adatom's exchange into the top layer, as the dopant changes (its sublattice: cation sites; crystal: GaSb; face: (110); cover: none)", "what_changes": "the dopant", "here": "Al"}], "method": {"slab": "The slab has 5 atomic layers, and was built at the bulk's r²SCAN+rVV10 lattice constants. Its lowest layer is held, as is the underside's ending of H. The top's reconstruction and cover were chosen, and weren't tested against others. For this record DFT relaxed all but the 24 held atoms of the slab's 73 (AlGa₃₀Sb₃₀H₁₂), in a periodic cell of 12.95 by 12.21 Å at 90° (1.58 nm²) that is 25 Å high.", "dft": "Plane-wave PAW DFT in our DFT code, with a cutoff of 510 eV (around which the plane waves fade out), a 2×2 mesh of k-points shifted from Γ by 0.5 and 0.5 of a step, Gaussian smearing of 0.02 eV and a dipole correction. Structures were converged on r²SCAN+rVV10's own forces, to 0.03 eV/Å unless a doubt says otherwise, by our optimiser, in which a learned potential only chooses the next point. Each energy is then a single point with a search for lower electronic states, magnetic ones included. The values in HSE06-D3(BJ), rev-vdW-DF2 and RPBE are such single points on r²SCAN+rVV10's structures, and not those methods' own minima or saddles. RPBE has no dispersion term, so can put a state that dispersion binds, as it does a large adsorbed molecule, far too high.", "search": "Paths were searched with the potential PET-MAD (PET-MAD-S 1.6, learned from r²SCAN without spin), with D3(BJ) added. It relaxed 30 chains of images to 6 given ends, and found 30 paths, repeats included. 2 of the lowest paths were then tried in DFT. The record gives one that runs downhill from the gas if there is one, and otherwise the lowest, preferring those without side reactions. Each saddle has a negative curvature in DFT, and was followed down on both sides. A lower path, or another reaction altogether, may exist.", "zero_point_terms": "They are harmonic, from the vibrations of 7 atoms at and around the reacting bonds, with all the others held. Each is for r²SCAN+rVV10's own states, and needn't suit a method whose value is between others.", "warnings": "The optimiser's points go through the program's interface for dynamics, which can warn of a trajectory's energy whenever the search jumps to an unrelated structure. A real change of electronic state at a given structure shows against its single point, and is then listed as a doubt."}, "known_errors": ["This sort of step hasn't been checked against measurements. Where 17 of our saddles' energies from the gas were set against experiments, mostly for small molecules on silicon and metals, r²SCAN+rVV10 was off by 0.38 eV on average (70% of their mean size), and too low in 16. On the same structures the error was 0.30 eV (55%) in rev-vdW-DF2, 0.28 eV (51%) in RPBE.", "In 94 random steps of this kind, a second search with two to four times the tries found a path more than 0.1 eV lower, or one with no barrier, in 6, where barriers averaged 1.0 eV. Six slower ones hadn't ended, and neither search can find a mechanism that wasn't among its routes.", "On our structures, mostly of non-metals, VASP's single points repeated 133 of r²SCAN+rVV10's barriers to 0.008 eV on average (1% of their mean size), and 159 reaction energies to 0.012 eV (1%). A finer k-mesh moved such values by under 0.01 eV on average (under 1%), and by 0.17 eV at most.", "Energies are electronic ones, extrapolated to no smearing, with no zero-point, thermal or entropy terms and no spin–orbit coupling. They hold for this slab and coverage, and the slab's size wasn't varied for this case."], "doubts": ["Some of these results are doubtful; see the notes after them."], "reacting_bonds": {"site_and_mechanism": "the Al adatom takes a top Ga atom's place, and pushes it out onto the surface"}, "outcome": "Three saddles were found on the path.", "values": [{"quantity": "barrier", "definition": "The energy of saddle 2 less that of the surface before the step. It's the path's largest rise from a minimum to a later saddle.", "eV": {"r²SCAN+rVV10": 0.76, "HSE06-D3(BJ)": 0.77, "rev-vdW-DF2": 0.57, "RPBE": 0.57}, "agreement": "The slab's 3 methods with dispersion span 0.20 eV, or 26% of r²SCAN+rVV10's value.", "zero_point_term_to_add_eV": {"r²SCAN+rVV10": -0.01}}, {"quantity": "reverse barrier", "definition": "The energy of saddle 2 less that of intermediate 2. It's the largest such rise on the way back from the path's end.", "eV": {"r²SCAN+rVV10": 1.11, "HSE06-D3(BJ)": 1.15, "rev-vdW-DF2": 0.95, "RPBE": 1.01}, "agreement": "The slab's 3 methods with dispersion span 0.20 eV, or 18% of r²SCAN+rVV10's value.", "zero_point_term_to_add_eV": {"r²SCAN+rVV10": -0.01}}, {"quantity": "reaction energy", "definition": "The energy of the path's end less that of the surface before the step. It's negative where the step releases energy. The product is the minimum in which this path ends, and may not be the lowest.", "eV": {"r²SCAN+rVV10": -0.35, "HSE06-D3(BJ)": -0.38, "rev-vdW-DF2": -0.37, "RPBE": -0.42}, "agreement": "The slab's 3 methods with dispersion agree on the sign, and span 0.03 eV, or 9% of r²SCAN+rVV10's value. RPBE, without dispersion, has the same sign as r²SCAN+rVV10.", "zero_point_term_to_add_eV": {"r²SCAN+rVV10": 0.0}}], "rate_constants": {"about": "log₁₀ of rates in s⁻¹ over one saddle at one site, by harmonic transition-state theory. Each takes its method's energies, and r²SCAN+rVV10's quantum vibrations of the atoms that the zero-point terms cover, with those under 50 cm⁻¹ raised to that. The spread is that of the methods with dispersion. It isn't the whole error, since tunnelling, other paths, anharmonic motion and the other atoms' entropy are left out. None is given where a barrier is too low for the theory, or from a molecule that the method binds by under 3kT. They haven't been checked against measurements, and aren't rates of growth or etching.", "tables": [{"of": "From the surface before the step over saddle 2.", "rates": [{"celsius": 400, "log10_per_second": {"r²SCAN+rVV10": 7.4, "HSE06-D3(BJ)": 7.3, "rev-vdW-DF2": 8.8, "RPBE": 8.7}, "spread_in_decades": 1.5}, {"celsius": 550, "log10_per_second": {"r²SCAN+rVV10": 8.4, "HSE06-D3(BJ)": 8.3, "rev-vdW-DF2": 9.5, "RPBE": 9.5}, "spread_in_decades": 1.2}, {"celsius": 700, "log10_per_second": {"r²SCAN+rVV10": 9.1, "HSE06-D3(BJ)": 9.0, "rev-vdW-DF2": 10.1, "RPBE": 10.1}, "spread_in_decades": 1.1}]}, {"of": "Backwards from intermediate 2 over saddle 2.", "rates": [{"celsius": 400, "log10_per_second": {"r²SCAN+rVV10": 4.4, "HSE06-D3(BJ)": 4.1, "rev-vdW-DF2": 5.6, "RPBE": 5.2}, "spread_in_decades": 1.5}, {"celsius": 550, "log10_per_second": {"r²SCAN+rVV10": 5.9, "HSE06-D3(BJ)": 5.7, "rev-vdW-DF2": 6.9, "RPBE": 6.5}, "spread_in_decades": 1.2}, {"celsius": 700, "log10_per_second": {"r²SCAN+rVV10": 6.9, "HSE06-D3(BJ)": 6.7, "rev-vdW-DF2": 7.8, "RPBE": 7.5}, "spread_in_decades": 1.1}]}]}, "states": {"about": "All of these are r²SCAN+rVV10's, unless a key names another method. An atom's number is its place in the cell, and a bonded neighbour is any atom within about 1.3 times the sum of the covalent radii, which at a saddle can be a mere contact. Energies count from the surface before the step, with any arriving gas far away. An imaginary wavenumber is from DFT's curvature along a direction that the optimiser's model gave, so its size is a lower limit. Atoms' moments are Hirshfeld's. A slab's gap and edges are those of the whole thin slab at its k-points, surface states and underside included, so they aren't the material's own. Those points omit Γ, so they can overstate even the slab's gap, and serve only to compare states. The dipole is the whole cell's, and is positive where its positive end is on top.", "in_order": [{"state": "the surface before the step", "is": "a minimum", "energy_eV": 0.0, "bonded_neighbours_Å": {"Al73": "Ga8 2.52, Sb11 2.91, Sb10 2.92, Sb20 3.04", "Ga8": "Al73 2.52, Sb5 2.67, Sb4 2.67, Sb20 2.74"}, "bader_charges_e": {"Al73": 0.86, "Ga8": -0.08}, "moments_muB": {"cell": 1.0, "Al73": 0.16}, "gap_eV": {"r²SCAN+rVV10": 0.37, "HSE06-D3(BJ)": 0.48}, "band_edges_from_the_vacuum_eV": {"r²SCAN+rVV10": {"highest_filled": -4.25, "lowest_empty": -3.87}, "HSE06-D3(BJ)": {"highest_filled": -4.23, "lowest_empty": -3.75}}, "dipole_e_Å": 0.12}, {"state": "the path's start", "is": "a minimum", "energy_eV": 0.0}, {"state": "saddle 1", "is": "a saddle", "energy_eV": 0.32, "imaginary_wavenumber_per_cm": 69, "bonded_neighbours_Å": {"Al73": "Ga8 2.60, Sb11 2.99", "Ga8": "Al73 2.60, Sb20 2.64, Sb4 2.67, Sb5 2.71"}, "bader_charges_e": {"Al73": 0.58, "Ga8": -0.03}, "moments_muB": {"cell": 1.0, "Al73": 0.46, "Ga8": 0.18}, "gap_eV": {"r²SCAN+rVV10": 0.72, "HSE06-D3(BJ)": 0.95}, "dipole_e_Å": 0.11, "other_bonds_since_the_reactants": "Sb10–Al73 and Sb20–Al73 parted"}, {"state": "intermediate 1", "is": "a minimum", "energy_eV": 0.08, "other_bonds_since_the_reactants": "Sb5–Al73 and Ga9–Al73 formed, and Sb10–Al73 parted"}, {"state": "saddle 2", "is": "a saddle", "energy_eV": 0.76, "imaginary_wavenumber_per_cm": 49, "bonded_neighbours_Å": {"Al73": "Ga8 2.51, Sb5 2.74, Sb20 2.79, Sb11 3.16", "Ga8": "Al73 2.51, Sb4 2.76, Sb20 2.99"}, "bader_charges_e": {"Al73": 1.08, "Ga8": -0.03}, "moments_muB": {"cell": 1.0, "Sb4": 0.19, "Ga8": 0.16, "Sb5": 0.15, "Al73": 0.14}, "gap_eV": {"r²SCAN+rVV10": 0.37, "HSE06-D3(BJ)": 0.52}, "dipole_e_Å": 0.06, "other_bonds_since_the_reactants": "Sb5–Al73 formed, and Sb5–Ga8 and Sb10–Al73 parted"}, {"state": "intermediate 2", "is": "a minimum", "energy_eV": -0.36, "bonded_neighbours_Å": {"Al73": "Sb20 2.67, Sb4 2.67, Sb5 2.67", "Ga8": "Ga7 2.77, Sb10 3.17, Sb4 3.21"}, "bader_charges_e": {"Al73": 1.48, "Ga8": 0.15}, "moments_muB": {"cell": 1.0, "Ga8": 0.25, "Ga7": 0.18, "Al73": 0.18}, "gap_eV": {"r²SCAN+rVV10": 0.66, "HSE06-D3(BJ)": 0.85}, "dipole_e_Å": 0.09, "other_bonds_since_the_reactants": "Sb4–Al73, Sb5–Al73, Ga7–Ga8 and Ga8–Sb10 formed, and Sb4–Ga8, Sb5–Ga8, Ga8–Sb20, Sb10–Al73 and Sb11–Al73 parted"}, {"state": "saddle 3", "is": "a saddle", "energy_eV": -0.13, "imaginary_wavenumber_per_cm": 40, "bonded_neighbours_Å": {"Al73": "Sb20 2.64, Sb5 2.69, Sb4 2.70, Ga8 2.72", "Ga8": "Al73 2.72, Sb10 3.06"}, "bader_charges_e": {"Al73": 1.48, "Ga8": 0.09}, "moments_muB": {"cell": 1.0, "Ga8": 0.44, "Al73": 0.24}, "gap_eV": {"r²SCAN+rVV10": 0.8, "HSE06-D3(BJ)": 1.04}, "dipole_e_Å": 0.13, "other_bonds_since_the_reactants": "Sb4–Al73, Sb5–Al73 and Ga8–Sb10 formed, and Sb4–Ga8, Sb5–Ga8, Ga8–Sb20, Sb10–Al73 and Sb11–Al73 parted"}, {"state": "the path's end", "is": "a minimum", "energy_eV": -0.35, "bonded_neighbours_Å": {"Al73": "Ga8 2.63, Sb5 2.68, Sb4 2.68, Sb20 2.70", "Ga8": "Al73 2.63, Sb11 2.99, Sb10 2.99, Sb20 3.15"}, "bader_charges_e": {"Al73": 1.55, "Ga8": 0.02}, "moments_muB": {"cell": 1.0, "Ga8": 0.21, "Al73": 0.16}, "gap_eV": {"r²SCAN+rVV10": 0.45, "HSE06-D3(BJ)": 0.59}, "dipole_e_Å": 0.12, "other_bonds_since_the_reactants": "Sb4–Al73, Sb5–Al73, Ga8–Sb10 and Ga8–Sb11 formed, and Sb4–Ga8, Sb5–Ga8, Sb10–Al73 and Sb11–Al73 parted"}]}, "structures": {"about": "Positions in Å of the reacting groups and the atoms that hold them, with the vacuum along +z. The slab is periodic in its plane, so two bonded atoms may be printed a cell apart. The minima and saddles are r²SCAN+rVV10's.", "the path's start": "Sb4 2.18 4.33 16.34; Sb5 6.45 4.33 16.34; Ga8 4.32 5.90 16.05; Sb10 2.24 10.32 16.21; Sb11 6.40 10.33 16.21; Sb20 4.31 7.46 13.79; Al73 4.32 8.34 16.69", "saddle 1": "Sb4 2.24 4.39 16.36; Sb5 6.46 4.37 16.33; Ga8 4.34 6.00 15.95; Sb10 2.15 10.32 16.27; Sb11 6.39 10.36 16.12; Sb20 4.30 7.49 13.78; Al73 5.38 7.87 17.44", "saddle 2": "Sb4 2.18 4.39 16.33; Sb5 6.46 4.56 16.34; Ga8 3.05 7.01 16.46; Sb10 2.12 10.26 16.25; Sb11 6.45 10.17 16.17; Sb20 4.28 7.49 13.78; Al73 5.55 7.15 16.24", "saddle 3": "Sb4 2.16 4.34 16.34; Sb5 6.43 4.35 16.35; Ga8 3.29 7.83 17.55; Sb10 2.22 10.34 16.16; Sb11 6.48 10.32 16.27; Sb20 4.33 7.52 13.78; Al73 4.30 5.92 15.89", "the path's end": "Sb4 2.16 4.31 16.33; Sb5 6.47 4.30 16.34; Ga8 4.32 8.30 16.83; Sb10 2.22 10.34 16.23; Sb11 6.41 10.34 16.23; Sb20 4.32 7.49 13.78; Al73 4.32 5.84 15.91"}, "notes_on_the_results": {"doubts": ["The program warned of the electronic state or energy of intermediate 1 (unconfirmed state).", "The program warned of the electronic state or energy of saddle 2 (unconfirmed state)."]}, "run_times": ["relaxations with the learned potential PET-MAD and D3(BJ), 6 runs (73 atoms): 24 to 64 s each on 8 vCPUs (AMD EPYC, Intel Xeon).", "r²SCAN+rVV10 relaxation in our DFT code, with the learned potential PET-MAD choosing the steps, 7 runs (73 atoms): 349 to 976 s each on 16 vCPUs (AMD EPYC).", "r²SCAN+rVV10 single point in our DFT code, with a search for lower electronic states, 21 runs (73 atoms): 181 to 1,505 s each on 16 vCPUs (AMD EPYC, Intel Xeon).", "search for the step's paths with the learned potential PET-MAD and D3(BJ), 2 runs (73 atoms): 1,489 to 2,475 s each on 16 vCPUs (AMD EPYC, Intel Xeon).", "r²SCAN+rVV10 search for saddles and their ends in our DFT code, with the learned potential PET-MAD choosing the steps, 2 runs (73 atoms): 11,139 to 12,489 s each on 16 vCPUs (AMD EPYC, Intel Xeon).", "rev-vdW-DF2 single point in our DFT code, with a search for lower electronic states, 2 runs (73 atoms): 296 to 308 s each on 16 vCPUs (AMD EPYC, Intel Xeon).", "RPBE single point in our DFT code, with a search for lower electronic states, 2 runs (73 atoms): 210 to 213 s each on 16 vCPUs (AMD EPYC, Intel Xeon).", "HSE06-D3(BJ) single point in our DFT code, with a search for lower electronic states (73 atoms): 26 s on one H200.", "rev-vdW-DF2 single points on 5 structures in our DFT code, with a search for lower electronic states (73 atoms): 1,193 s on 16 vCPUs (AMD EPYC).", "RPBE single points on 5 structures in our DFT code, with a search for lower electronic states (73 atoms): 1,075 s on 16 vCPUs (AMD EPYC).", "HSE06-D3(BJ) single points on 5 structures in our DFT code, with a search for lower electronic states (73 atoms): 116 s on one H200.", "r²SCAN+rVV10 force constants by finite differences in our DFT code, 11 runs (73 atoms): 1,787 to 3,424 s each on 16 vCPUs (AMD EPYC, Intel Xeon).", "HSE06-D3(BJ) single point in our DFT code, with a search for lower electronic states (73 atoms): 24 s on one H100.", "rev-vdW-DF2 single points on 4 structures in our DFT code, with a search for lower electronic states (73 atoms): 397 s on 16 vCPUs (AMD EPYC).", "RPBE single points on 4 structures in our DFT code, with a search for lower electronic states (73 atoms): 629 s on 16 vCPUs (AMD EPYC).", "HSE06-D3(BJ) single points on 4 structures in our DFT code, with a search for lower electronic states (73 atoms): 96 s on one H100."]}